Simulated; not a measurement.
{"formula": "Ba3InBi3", "space_group": "Cmce", "property": "electric field gradients and quadrupole couplings", "method": {"name": "r²SCAN+rVV10", "program": "dft", "known_error": "In our tests on 74 crystals, 83 quadrupole couplings of various elements lay typically 10% from the measured ones, and within 25% four times in five, though small ones can be far off."}, "notes": ["The gradients are for atoms at rest. Vzz is the tensor's principal value of largest size. A coupling is the size of eQVzz/h, for the isotope's tabulated quadrupole moment Q (Stone, IAEA, INDC(NDS)-0833, 2021, and for Bi arXiv:2503.19488). A site's number counts its element's sites in the structure's order. The gradients are calculated with harder PAW data than usual, which can change the gradients at elements other than Bi by about a tenth.", "Spin–orbit coupling is left out, which can move the gradients at and beside In and Bi. In our tests it moved some heavy elements' by next to nothing, and Bi's in Bi₂Se₃ by over half.", "The remaining notes are on the crystal's structure and ground state.", "The ground state's band edges weren't searched for again with spin–orbit coupling, so its gap with that may be too wide. The ground state's two gaps alone don't show whether spin–orbit coupling has inverted the bands.", "Without spin–orbit coupling, the gap in r²SCAN+rVV10 of a compound of Pb, Bi or Po can be far wider than the real one, as it is in PbTe and Bi₂Te₃.", "With spin–orbit coupling a gap in r²SCAN+rVV10 is usually too narrow, unless the bands are inverted, so it needn't be nearer the real one than the gap without."], "caution": "Some of these results are doubtful; see the notes after them.", "structure": {"cell": {"a": 21.884, "b": 7.394, "c": 14.504}, "sites": [["Ba", "8f", 0, 0.195, 0.1431], ["Ba", "16g", 0.1749, 0.2007, 0.8719], ["In", "8d", 0.4126, 0, 0], ["Bi", "8f", 0, 0.2164, 0.3893], ["Bi", "16g", 0.1622, 0.2173, 0.6256]], "relaxed_in": "r²SCAN+rVV10", "starting_structure": "a calculated one from the Alexandria database"}, "values": {"sites": {"Ba1": {"Vzz_1e21_V_per_m2": -4.27, "asymmetry": 0.92, "isotope": "137Ba", "quadrupole_coupling_size_MHz": 24.4, "highest_NQR_line_MHz": 13.8}, "Ba2": {"Vzz_1e21_V_per_m2": 3.38, "asymmetry": 0.67, "isotope": "137Ba", "quadrupole_coupling_size_MHz": 19.3, "highest_NQR_line_MHz": 10.3}, "In": {"Vzz_1e21_V_per_m2": -3.96, "asymmetry": 0.5, "isotope": "115In", "quadrupole_coupling_size_MHz": 73.8, "highest_NQR_line_MHz": 12.1}, "Bi1": {"Vzz_1e21_V_per_m2": -55.7, "asymmetry": 0.27, "Vzz_axis": "at 89° to its shortest bond (to In)", "isotope": "209Bi", "quadrupole_coupling_size_MHz": 569, "highest_NQR_line_MHz": 94.2}, "Bi2": {"Vzz_1e21_V_per_m2": 62.4, "asymmetry": 0.17, "Vzz_axis": "towards a neighbouring In", "isotope": "209Bi", "quadrupole_coupling_size_MHz": 636, "highest_NQR_line_MHz": 106}}}, "ground_state": {"method": "r²SCAN+rVV10", "program": "dft", "energy_above_hull_meV_per_atom": 5, "magnetic_order": "none"}, "notes_on_the_results": {"notes": ["By Löwdin's projections, Bi1's p orbital along the axis of Vzz holds 1.44 electrons, and the two across it 1.14 each on average; Bi2's p orbital along the axis of Vzz holds 1.05 electrons, and the two across it 1.40 each on average. These counts move charge from anions to cations, so they compare only between sites with like neighbours, and to about 0.03 electron. In our tests such counts followed large changes of a gradient, but not always those of about 10%.", "Where the asymmetry is near 1, Vzz's sign and axis say little.", "The remaining notes are on the crystal's structure and ground state.", "The crystal lies 5 meV per atom above another structure of this formula, one built by analogy with a form of Ba₃InAs₃, in space group Pnma."]}, "run_times": {"this_property": ["r²SCAN+rVV10 single point with electric field gradients (28 atoms, 45 k-points, 800 eV cutoff): 1.9 min on 16 vCPUs (AMD EPYC).", "r²SCAN+rVV10 single point (28 atoms, 45 k-points): 40 s on 16 vCPUs (AMD EPYC).", "Together these used 41 vCPU-minutes."]}}